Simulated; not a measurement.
{"formula": "TlAcTe2", "space_group": "R-3m", "property": "electric field gradients and quadrupole couplings", "method": {"name": "r²SCAN+rVV10", "program": "dft", "known_error": "In our tests on 74 crystals, 83 quadrupole couplings of various elements lay typically 10% from the measured ones, and within 25% four times in five, though small ones can be far off."}, "notes": ["The gradients are for atoms at rest. Vzz is the tensor's principal value of largest size.", "Spin–orbit coupling is left out, which can move the gradients at and beside Tl and Te. In our tests it moved some heavy elements' by next to nothing, and Bi's in Bi₂Se₃ by over half.", "We haven't compared a gradient at Tl and Ac with measurement, so the known error doesn't cover it.", "The remaining notes are on the crystal's structure and ground state.", "The gap in r²SCAN+rVV10 is typically 20 to 30% too narrow, by our tests."], "values": {"sites": {"Tl": {"Vzz_1e21_V_per_m2": -1.39, "asymmetry": 0.0}, "Ac": {"Vzz_1e21_V_per_m2": 3.15, "asymmetry": 0.0, "Vzz_axis": "along c"}, "Te": {"Vzz_1e21_V_per_m2": 2.21, "asymmetry": 0.0}}}, "structure": {"cell": {"a": 4.782, "c": 24.068}, "sites": [["Tl", "3a", 0, 0, 0], ["Ac", "3b", 0, 0, 0.5], ["Te", "6c", 0, 0, 0.2443]], "relaxed_in": "r²SCAN+rVV10", "starting_structure": "a calculated one from the Alexandria database"}, "ground_state": {"method": "r²SCAN+rVV10", "program": "dft", "energy_above_hull_meV_per_atom": 23, "magnetic_order": "none"}, "run_times": {"this_property": ["r²SCAN+rVV10 single point with electric field gradients (4 atoms, 256 k-points): 25 s on 4 vCPUs (Intel Xeon)."]}}